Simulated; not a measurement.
{"formula": "Ba4Sn3MoO12", "space_group": "I4/mmm", "property": "band gap", "method": {"name": "HSE06, without phonons or spin–orbit coupling", "program": "dft", "known_error": "In our one test on a magnet of a 4d or 5d metal HSE06's gap was about 2 eV wider than the measured one, and in 44 magnetic insulators of 3d metals it missed by 0.7 eV on average."}, "notes": ["Spin–orbit coupling, which is left out, may change this gap.", "An atomic sphere holds only a third to three quarters of a 4d or 5d ion's spin.", "The remaining notes are on the crystal's structure and ground state.", "The gap in r²SCAN+U may be too narrow, but a U on Mo or W can also open a gap in a crystal that is really a metal.", "r²SCAN+U can choose the wrong magnetic order, or give one to a crystal that really has none.", "With a U, an order of the d orbitals can distort a crystal far more than it really does."], "caution": "Some of these results are doubtful; see the notes after them.", "values": {"band_gap_eV": 1.9, "gap_type": null, "least_direct_gap_eV": null, "band_gap_with_spin_orbit_eV": null, "sizes_of_the_largest_moments_within_atomic_spheres_μB": {"Mo": 1.1}}, "structure": {"cell": {"a": 8.218, "c": 8.305}, "sites": [["Ba", "8f", 0.25, 0.25, 0.25], ["Sn", "2a", 0, 0, 0], ["Sn", "4c", 0, 0.5, 0], ["Mo", "2b", 0, 0, 0.5], ["O", "4d", 0, 0.5, 0.25], ["O", "4e", 0, 0, 0.2458], ["O", "8i", 0.2518, 0, 0], ["O", "8j", 0.2535, 0.5, 0]], "relaxed_in": "r²SCAN+U (U = 2.7 eV on Mo)", "starting_structure": "a calculated one from the Alexandria database"}, "ground_state": {"method": "r²SCAN+U", "program": "dft", "energy_above_hull_meV_per_atom": 12, "band_gap_eV": 1.58, "band_gap_with_spin_orbit_eV": 1.55, "magnetic_order": "antiferromagnetic", "kind_of_order_is_decided_in_this_method": false}, "notes_on_the_results": {"notes": ["Whether the gap is direct is left open, since the calculated cell, of 40 atoms, is nearly 8 copies of a smaller one, whose bands it folds together.", "HSE06 can hold up moments and open a false gap in a compound of a 4d or 5d metal that is really a metal, as many ruthenates and molybdates are.", "HSE06 with spin–orbit coupling isn't set up here for magnets. The change that the coupling makes in r²SCAN+U would leave a gap of 1.87 eV, but what it does to this partly filled shell there needn't hold in HSE06.", "The remaining notes are on the crystal's structure and ground state.", "The crystal's relaxation began in space group Im-3m with 20 atoms in the primitive cell, and didn't keep that symmetry.", "The magnetic order is undecided, since the lowest states are too close to rank with confidence. The spins lie 7.1 Å or more apart and hardly couple, so they would be paramagnetic at all but the lowest temperatures.", "The gap depends on the order: in r²SCAN+U and on the same k-points, another state, with a net moment of 2.0 μB per formula unit, has a gap that is 0.11 eV narrower."]}, "run_times": {"this_property": ["HSE06 single point with band energies, 2 runs (40 atoms, 16 k-points, bands at 3 k-points, spin-polarised): 46 to 48 s each on 32 vCPUs (AMD EPYC).", "PBEsol+U single point, 2 runs (40 atoms, 4 k-points, spin-polarised): 11 to 12 s each on 4 vCPUs (AMD EPYC).", "PBEsol+U search for the lowest filling of the orbitals (40 atoms, 4 k-points, spin-polarised, light settings): 1.9 min on 4 vCPUs (Intel Xeon).", "Together these used 59 vCPU-minutes."]}}